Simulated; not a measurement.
{"formula": "Mn2VAl", "space_group": "Fm-3m", "property": "relaxed structure and ground state", "method": {"name": "vdW-DF2", "program": "VASP 6.6.1", "in_general": "The crystal is relaxed with density functional theory in VASP, a plane-wave PAW code, using vdW-DF2, a nonlocal van der Waals functional, with spin. DFT starts from a learned potential's guess (PET-MAD or PET-OMat) where that lies near the starting structure, and from the starting structure too where the guess goes far. A few collinear magnetic orders are tried wherever a moment survives, and the relaxation keeps the starting symmetry unless such an order lowers it. All this is at 0 K, for perfectly ordered crystals, without zero-point energy, spin–orbit coupling or a Hubbard U. VASP gives the energies, forces and stresses, and our own optimiser moves the atoms and the cell, with the stress corrected for the finite cutoff.", "caveats": ["This functional's exchange is a GGA's, which makes a magnetic insulator's gap far too narrow, or closes it. In our test rev-vdW-DF2 gave NiCl₂ 1.0 eV, where HSE06 gave 4.2."]}, "notes": ["This functional's exchange is a GGA's, which makes a magnetic insulator's gap far too narrow, or closes it. In our test rev-vdW-DF2 gave NiCl₂ 1.0 eV, where HSE06 gave 4.2."], "structure": {"cell": {"a": 5.896}, "sites": [["Mn", "8c", 0.25, 0.25, 0.25], ["V", "4a", 0, 0, 0], ["Al", "4b", 0.5, 0.5, 0.5]], "relaxed_in": "vdW-DF2", "starting_structure": "a calculated one from the Materials Project", "before_relaxation": {"space_group": "Fm-3m", "cell": {"a": 6.061}, "sites": [["Mn", "8c", 0.25, 0.25, 0.25], ["V", "4a", 0, 0, 0], ["Al", "4b", 0.5, 0.5, 0.5]]}}, "values": {"volume_Å3_per_atom": 12.81, "density_g_per_cm3": 6.09, "formation_energy_eV_per_atom": -0.338, "band_gap_eV": 0.0, "magnetic_order": "ferrimagnetic", "net_spin_moment_μB_per_formula_unit": 1.99, "largest_atomic_spin_moment_μB": 1.38}, "notes_on_the_results": {"notes": ["Relaxed Mn₂VAl: space group Fm-3m, 4 atoms in the primitive cell, 12.81 Å³ per atom, 6.09 g/cm³", "Neighbours: Mn has 4 V at 2.55 Å, 4 Al at 2.55 Å and 6 Mn at 2.95 Å. V has 8 Mn at 2.55 Å and 6 Al at 2.95 Å. Al has 8 Mn at 2.55 Å and 6 V at 2.95 Å.", "Formation energy: −0.338 eV per atom, from antiferromagnetic γ-Mn (space group I4/mmm, not its usual form), bcc V (space group Im-3m) and fcc Al (space group Fm-3m).", "Magnetism: ferrimagnetic, with a net moment of 1.99 μB per formula unit (μ₀M = 0.453 T). Spins are opposed in all of the Mn–V pairs at 2.55 Å and in none of the Mn–Mn pairs at 2.95 Å. The moments within atomic spheres, whose radii are about 0.4 of each atom's shortest bond and so grow with it, are Mn 1.38, V −0.73 μB.", "This is the lowest state found from 14 collinear starts. On the structure relaxed from parallel spins, rougher runs with fewer k-points give the states these energies in meV per Mn or V atom, by the share of pairs that are opposed: this order (all of Mn–V at 2.55 Å and none of Mn–Mn at 2.95 Å), 0; 3/4 of Mn–V at 2.55 Å and half of Mn–Mn at 2.95 Å (1.1 μB on Mn and 0.3 μB on V), +52; 2/3 of Mn–Mn at 2.95 Å (1.0 μB on Mn and no moment on V), +63. Some spins of a parallel start turned over by themselves, so there is no relaxed parallel state to compare with. The list leaves out further states, from +72 up.", "Band gap (vdW-DF2): none, so it is a metal. The density of states at the Fermi level, averaged over about 0.1 eV, is 0.79 per eV per atom. Its spin polarisation is 96%, in favour of the minority spin. It is on the verge of being a half-metal, and isn't counted as one: the majority spin has a gap of 0.44 eV, with the Fermi level within 0.05 eV of its lower edge."]}, "run_times": {"this_calculation": ["VASP, vdW-DF2 single point, 17 runs: from 19 s (4 atoms, 432 k-points, light settings) to 2.8 min (8 atoms, 256 k-points, spin-polarised, light settings) on 16 vCPUs, summing to 22 min.", "The learned potential PET-OMat, finite-difference Hessian to precondition DFT's relaxation, 4 runs: from 14 s (4 atoms) to 16 s (8 atoms) on 4 vCPUs (AMD EPYC), summing to 58 s.", "VASP, vdW-DF2 relaxation, 4 runs (spin-polarised, 3 steps): from 2.1 min (4 atoms, 7×7×7 k-mesh) to 7.0 min (8 atoms, 490 k-points) on 16 vCPUs, summing to 17 min.", "VASP, vdW-DF2 single point with band energies (4 atoms, 13×13×13 k-mesh, bands at 108 k-points, spin-polarised): 94 s on 16 vCPUs (AMD EPYC).", "Together these used 11 vCPU-hours."]}}